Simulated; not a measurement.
{"formula": "SrCaGe4", "space_group": "F-43m", "property": "band gap", "method": {"name": "HSE06, without phonons or spin–orbit coupling, but for the values that name the coupling", "program": "dft", "known_error": "In our tests on 27 semiconductors to which it gave under 1 eV, HSE06 missed the measured gap by 0.2 eV on average."}, "notes": ["The change that spin–orbit coupling makes to the gap is from HSE06 made self-consistent with it."], "values": {"band_gap_eV": 0.27, "gap_type": "direct", "valence_top_at": "L", "conduction_bottom_at": "L", "least_direct_gap_eV": 0.27, "band_gap_with_spin_orbit_eV": 0.26, "least_direct_gap_with_spin_orbit_eV": 0.26}, "structure": {"cell": {"a": 8.231}, "sites": [["Sr", "4a", 0, 0, 0], ["Ca", "4c", 0.25, 0.25, 0.25], ["Ge", "16e", 0.6142, 0.6142, 0.6142]], "relaxed_in": "r²SCAN", "starting_structure": "a calculated one from the Alexandria database"}, "ground_state": {"method": "r²SCAN", "program": "dft", "energy_above_hull_meV_per_atom": 197, "band_gap_eV": 0.12, "magnetic_order": "none"}, "run_times": {"this_property": ["HSE06 single point with band energies, 5 runs (6 atoms, 5×5×5 k-mesh): from 11 s to 30 s (both of those: bands at 3 k-points) on 16 vCPUs, summing to 1.7 min.", "r²SCAN+SOC single point with band energies (6 atoms, 5×5×5 k-mesh, with a search for the band edges over many further k-points): 12 s on 16 vCPUs (Intel Xeon).", "HSE06+SOC single point with band energies, 4 runs (6 atoms, 5×5×5 k-mesh): from 79 s (bands at 3 k-points) to 4.6 min (bands at 15 k-points) on 16 vCPUs, summing to 12 min.", "Together these used 3.8 vCPU-hours."]}}